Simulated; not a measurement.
{"formula": "Cs3Sr2CaCl9", "space_group": "P-3m1", "property": "electric field gradients and quadrupole couplings", "method": {"name": "r²SCAN+rVV10", "program": "dft", "known_error": "In our tests on 74 crystals, 83 quadrupole couplings of various elements lay typically 10% from the measured ones, and within 25% four times in five, though small ones can be far off."}, "notes": ["The gradients are for atoms at rest. Vzz is the tensor's principal value of largest size. A coupling is the size of eQVzz/h, for the isotope's tabulated quadrupole moment Q (Stone, IAEA, INDC(NDS)-0833, 2021). A site's number counts its element's sites in the structure's order.", "The remaining notes are on the crystal's structure and ground state.", "The gap of a halide in r²SCAN+rVV10 is typically 25 to 35% too narrow, by our tests."], "values": {"sites": {"Cs1": {"Vzz_1e21_V_per_m2": -0.26, "asymmetry": 0.0, "isotope": "133Cs", "quadrupole_coupling_size_MHz": 0.022, "highest_NQR_line_MHz": 0.005}, "Cs2": {"Vzz_1e21_V_per_m2": 0.169, "asymmetry": 0.0, "isotope": "133Cs", "quadrupole_coupling_size_MHz": 0.014, "highest_NQR_line_MHz": 0.003}, "Sr": {"Vzz_1e21_V_per_m2": -0.138, "asymmetry": 0.0, "isotope": "87Sr", "quadrupole_coupling_size_MHz": 1.01, "highest_NQR_line_MHz": 0.169}, "Ca": {"Vzz_1e21_V_per_m2": 0.089, "asymmetry": 0.0, "isotope": "43Ca", "quadrupole_coupling_size_MHz": 0.088, "highest_NQR_line_MHz": 0.019}, "Cl1": {"Vzz_1e21_V_per_m2": 1.25, "asymmetry": 0.06, "Vzz_axis": "towards a neighbouring Sr", "isotope": "35Cl", "quadrupole_coupling_size_MHz": 2.47, "highest_NQR_line_MHz": 1.24}, "Cl2": {"Vzz_1e21_V_per_m2": 2.03, "asymmetry": 0.0, "Vzz_axis": "along its bonds to Ca and Sr", "isotope": "35Cl", "quadrupole_coupling_size_MHz": 4.0, "highest_NQR_line_MHz": 2.0}}}, "structure": {"cell": {"a": 7.825, "c": 9.592}, "sites": [["Cs", "1a", 0, 0, 0], ["Cs", "2d", "1/3", "2/3", 0.3335], ["Sr", "2d", "1/3", "2/3", 0.8263], ["Ca", "1b", 0, 0, 0.5], ["Cl", "3e", 0.5, 0, 0], ["Cl", "6i", 0.162, 0.838, 0.6606]], "relaxed_in": "r²SCAN+rVV10", "starting_structure": "a calculated one from the Alexandria database"}, "ground_state": {"method": "r²SCAN+rVV10", "program": "dft", "energy_above_hull_meV_per_atom": 24, "magnetic_order": "none"}, "notes_on_the_results": {"notes": ["By Löwdin's projections, Cl1's p orbital along the axis of Vzz holds 1.81 electrons, and the two across it 1.85 each on average; Cl2's p orbital along the axis of Vzz holds 1.81 electrons, and the two across it 1.86 each on average. These counts move charge from anions to cations, so they compare only between sites with like neighbours, and to about 0.03 electron. In our tests an imbalance of under 0.2 electron followed the gradient poorly."]}, "run_times": {"this_property": ["r²SCAN+rVV10 single point with electric field gradients (15 atoms, 100 k-points): 34 s on 4 vCPUs (Intel Xeon).", "r²SCAN+rVV10 single point (15 atoms, 100 k-points): 43 s on 4 vCPUs (Intel Xeon).", "Together these used 5.1 vCPU-minutes."]}}